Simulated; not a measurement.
{"formula": "CsGdCu2P2", "space_group": "P-3m1", "property": "relaxed structure and formation energy", "method": {"name": "r²SCAN", "program": "dft", "known_error": "On compounds other than oxides and halides in our tests, it missed measured formation enthalpies by 0.06 eV per atom and volumes by 1.6% on average. Its competing phases and elements may have used any of our builds. Put on one zero, their energies agreed within 0.13 meV per atom in nine of ten, but about one magnetic run in fifty ended in another state."}, "notes": ["A learned potential took the relaxation's first steps, and DFT finished it. No distortion of lower symmetry was looked for, except any that an order of spins or orbitals brings, so the crystal may be unstable against one.", "The hull is built from a list of measured and predicted phases of these elements, in the same method. Most of those were relaxed by a learned potential and then loosely by DFT, which in a few left the potential's cell as it was.", "In our tests the cohesive energies of 22 transition metals missed by 0.4 eV per atom on average, and a compound carries its elements' errors in proportion.", "The states at the Fermi level are averaged over about 0.1 eV.", "Our list of phases has no other structure of this formula, so none was compared.", "r²SCAN can choose the wrong magnetic order in a metal."], "caution": "Some of these results are doubtful; see the notes after them.", "structure": {"cell": {"a": 4.029, "c": 9.445}, "sites": [["Cs", "1a", 0, 0, 0], ["Gd", "1b", 0, 0, 0.5], ["Cu", "2d", "1/3", "2/3", 0.2983], ["P", "2d", "1/3", "2/3", 0.6918]], "relaxed_in": "r²SCAN", "before_relaxation": {"source": "a calculated one from the Alexandria database", "space_group": "P-3m1", "cell": {"a": 4.06, "c": 9.453}, "sites": [["Cs", "1a", 0, 0, 0], ["Gd", "1b", 0, 0, 0.5], ["Cu", "2d", "1/3", "2/3", 0.2986], ["P", "2d", "1/3", "2/3", 0.6904]]}}, "values": {"formation_energy_eV_per_atom": -0.818, "energy_above_hull_meV_per_atom": 0, "cohesive_energy_eV_per_atom": 4.03, "band_gap_eV": 0.0, "states_at_fermi_level_per_eV_per_atom": 0.11, "unenhanced_sommerfeld_coefficient_mJ_per_K2_per_mol_of_atoms": 0.27, "density_g_per_cm3": 5.99, "volume_Å3_per_atom": 22.13, "magnetic_order": "ferromagnetic", "kind_of_order_is_decided_in_this_method": false, "net_moment_μB_per_formula_unit": 7.03, "dimensions_of_bonding": 3, "is_polar": false, "nearest_neighbours_Å": {"Cu–P": 2.33, "Gd–P": 2.95, "Cs–Cu": 3.65}, "neighbours": {"Cs": "6 Cu at 3.65 Å, 6 P at 3.73 Å and 6 Cs at 4.03 Å", "Gd": "6 P at 2.95 Å and 6 Cu at 3.01 Å [GdP₆ octahedron, angles 86 to 94°]", "Cu": "3 P at 2.33 Å, 3 Gd at 3.01 Å and 3 Cs at 3.65 Å [CuP₃ trigonal plane]", "P": "3 Cu at 2.33 Å, 3 Gd at 2.95 Å and 3 Cs at 3.73 Å [PCu₃Gd₃Cs₃ tricapped trigonal prism]"}, "lowest_mixture_of_other_formulas": [{"formula": "GdP", "space_group": "Fm-3m", "share_of_atoms": 0.333, "formation_energy_eV_per_atom": -1.79, "structure_is_from": "the Materials Project"}, {"formula": "Cs3Cu3P2", "space_group": "R-3m", "share_of_atoms": 0.267, "formation_energy_eV_per_atom": -0.385, "structure_is_by_analogy": true}, {"formula": "Cu", "share_of_atoms": 0.233}, {"formula": "Cs2P3", "space_group": "Fmmm", "share_of_atoms": 0.167, "formation_energy_eV_per_atom": -0.614, "structure_is_from": "the Materials Project"}], "energy_above_that_mixture_meV_per_atom": -16}, "notes_on_the_results": {"notes": ["Through its 6 P, Gd shares edges with 6 Gd and 6 Cu, and corners with 6 Cu. Through its 3 P, Cu shares edges with 3 Gd, and corners with 3 Gd and 6 Cu (Cu–P–Cu 120°). That count leaves out Cs.", "The formation energy is relative to bcc Cs, ferromagnetic hcp Gd, fcc Cu and black P (measured enthalpies usually start from red P or else from white P, which lies higher).", "The relaxed crystal is itself among the listed phases, one from Alexandria.", "The magnetic order is undecided, since the lowest states are too close to rank with confidence.", "Its electrons could fill whole bands, but these overlap the next by at least 0.97 eV."]}, "run_times": {"relaxation_and_ground_state": ["The learned potential PET-OMat, first guess at the structure, which DFT may not use (6 atoms): 7 s on 4 vCPUs (Intel Xeon).", "r²SCAN single point, 7 runs (spin-polarised): from 11 s (6 atoms, 243 k-points, light settings) to 28 s (12 atoms, 150 k-points, light settings) on 4 vCPUs (Intel Xeon), summing to 2.1 min.", "r²SCAN single point, 4 runs (spin-polarised): from 13 s (12 atoms, 441 k-points) to 73 s (24 atoms, 144 k-points, light settings) on 16 vCPUs (Intel Xeon), summing to 2.1 min.", "r²SCAN relaxation (6 atoms, 324 k-points, spin-polarised, 5 steps): 7 s on 16 vCPUs (Intel Xeon).", "r²SCAN single point with band energies (6 atoms, 882 k-points, bands at 206 k-points, spin-polarised): 19 s on 16 vCPUs (Intel Xeon).", "Together these used 50 vCPU-minutes."]}}